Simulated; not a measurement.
{"formula": "La3Zn9Al2", "space_group": "Immm", "property": "electric field gradients and quadrupole couplings", "method": {"name": "r²SCAN", "program": "dft", "known_error": "In our tests on 74 crystals, 83 quadrupole couplings of various elements lay typically 10% from the measured ones, and within 25% four times in five, though small ones can be far off."}, "notes": ["The gradients are for atoms at rest. Vzz is the tensor's principal value of largest size. A coupling is the size of eQVzz/h, for the isotope's tabulated quadrupole moment Q (Stone, IAEA, INDC(NDS)-0833, 2021). A site's number counts its element's sites in the structure's order."], "caution": "Some of these results are doubtful; see the notes after them.", "values": {"sites": {"La1": {"Vzz_1e21_V_per_m2": 11.4, "asymmetry": 0.8, "isotope": "139La", "quadrupole_coupling_size_MHz": 56.7, "highest_NQR_line_MHz": 11.3}, "La2": {"Vzz_1e21_V_per_m2": 2.92, "asymmetry": 0.98, "isotope": "139La", "quadrupole_coupling_size_MHz": 14.6, "highest_NQR_line_MHz": 2.8}, "Zn1": {"Vzz_1e21_V_per_m2": -2.36, "asymmetry": 0.31, "isotope": "67Zn", "quadrupole_coupling_size_MHz": 6.97, "highest_NQR_line_MHz": 2.05}, "Zn2": {"Vzz_1e21_V_per_m2": 2.5, "asymmetry": 0.72, "isotope": "67Zn", "quadrupole_coupling_size_MHz": 7.38, "highest_NQR_line_MHz": 2.05}, "Zn3": {"Vzz_1e21_V_per_m2": 3.01, "asymmetry": 0.43, "isotope": "67Zn", "quadrupole_coupling_size_MHz": 8.87, "highest_NQR_line_MHz": 2.58}, "Al": {"Vzz_1e21_V_per_m2": 1.09, "asymmetry": 0.87, "Vzz_axis": "along a", "isotope": "27Al", "quadrupole_coupling_size_MHz": 3.85, "highest_NQR_line_MHz": 1.04}}}, "structure": {"cell": {"a": 4.524, "b": 8.783, "c": 13.745}, "sites": [["La", "2a", 0, 0, 0], ["La", "4i", 0, 0, 0.287], ["Zn", "2d", 0.5, 0, 0.5], ["Zn", "8l", 0, 0.2861, 0.1397], ["Zn", "8l", 0, 0.3575, 0.3487], ["Al", "4h", 0, 0.1767, 0.5]], "relaxed_in": "r²SCAN", "starting_structure": "a calculated one from the Alexandria database"}, "ground_state": {"method": "r²SCAN", "program": "dft", "energy_above_hull_meV_per_atom": 56, "magnetic_order": "none"}, "notes_on_the_results": {"notes": ["By Löwdin's projections, Al's p orbital along the axis of Vzz holds 1.02 electrons, and the two across it 0.98 each on average. These counts move charge from anions to cations, so they compare only between sites with like neighbours, and to about 0.03 electron. In our tests an imbalance of under 0.2 electron followed the gradient poorly.", "At La1, La2, Zn1, Zn2 and Zn3, a coarser mesh of k-points may change the gradient by up to a quarter, or by 0.04 × 10²¹ V/m² where it is small.", "Where the asymmetry is near 1, Vzz's sign and axis say little."]}, "run_times": {"this_property": ["r²SCAN single point with electric field gradients, 2 runs (14 atoms): 12 s (324 k-points) and 15 s (675 k-points) on 16 vCPUs (AMD EPYC).", "r²SCAN single point (14 atoms, 324 k-points): 23 s on 16 vCPUs (Intel Xeon).", "Together these used 13 vCPU-minutes."]}}